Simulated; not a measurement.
{"formula": "BaWTeO5F2", "space_group": "P2_1/c", "property": "elastic stiffness", "method": {"name": "r²SCAN, from the stresses under strains of about 1% with the atoms relaxed, at 0 K", "program": "dft", "known_error": "In our tests of r²SCAN on semiconductors and insulators without moments, the bulk modulus was typically 6% from the measured one (167 crystals), and the shear modulus 4%, mostly too high (57)."}, "notes": ["The constants are the independent ones, in Voigt's notation, with x along a and y in the plane of a and b.", "The first three moduli are a polycrystal's, as Hill's means of Reuss's and Voigt's bounds, and they give the sound speeds and the Debye temperature. The hydrostatic bulk modulus is a single crystal's, in the limit of zero pressure. The minimum conductivity is Cahill's estimate of what vibrations alone would carry in the same solid fully disordered, at high temperature, and isn't the crystal's.", "An elastically stable crystal can still have unstable vibrations.", "The values leave out spin–orbit coupling.", "The remaining notes are on the crystal's structure and ground state.", "In a wide-gap oxide of Ti, V, Nb, Ta, Mo or W, the gap in r²SCAN is typically 0 to 15% below the measured edge of absorption, by our tests."], "caution": "Some of these results are doubtful; see the notes after them.", "structure": {"cell": {"a": 5.488, "b": 9.968, "c": 12.33, "beta": 115.14}, "sites": [["Ba", "4e", 0.0793, 0.044, 0.3378], ["W", "4e", 0.3875, 0.2349, 0.641], ["Te", "4e", 0.4287, 0.6114, 0.5714], ["O", "4e", 0.2657, 0.736, 0.7684], ["O", "4e", 0.2885, 0.0984, 0.15], ["O", "4e", 0.2925, 0.1617, 0.7588], ["O", "4e", 0.2897, 0.5147, 0.408], ["O", "4e", 0.4083, 0.2495, 0.9852], ["F", "4e", 0.0002, 0.6715, 0.9718], ["F", "4e", 0.4163, 0.0309, 0.5999]], "relaxed_in": "r²SCAN", "starting_structure": "a measured one from the Crystallography Open Database"}, "values": {"bulk_modulus_GPa": 44.4, "shear_modulus_GPa": 21.8, "young_modulus_GPa": 56.1, "poisson_ratio": 0.29, "elastically_stable": true, "elastic_constants_GPa": {"C11": 53.3, "C12": 29.4, "C13": 30.0, "C22": 50.3, "C23": 44.6, "C33": 123, "C44": 42.4, "C55": 21.8, "C66": 21.2, "C15": 1.9, "C25": -0.6, "C35": -18.2, "C46": -2.2}, "density_g_per_cm3": 6.17, "hydrostatic_bulk_modulus_GPa": 40.5, "bulk_modulus_bounds_GPa": [40.5, 48.3], "shear_modulus_bounds_GPa": [18.3, 25.2], "universal_anisotropy_index": 2.1, "bulk_over_shear_modulus": 2.04, "young_moduli_along_x_y_z_GPa": [35.4, 26.0, 68.0], "linear_compressibilities_along_x_y_z_per_TPa": [11.4, 12.5, 0.83], "longitudinal_sound_speed_km_per_s": 3.45, "transverse_sound_speed_km_per_s": 1.88, "mean_sound_speed_km_per_s": 2.1, "debye_temperature_K": 252, "minimum_lattice_thermal_conductivity_W_per_m_K": 0.65}, "ground_state": {"method": "r²SCAN", "program": "dft", "energy_above_hull_meV_per_atom": 0, "magnetic_order": "none"}, "notes_on_the_results": {"notes": ["The crystal is so anisotropic that its polycrystal's shear modulus, and what follows from that, is only a rough guide."]}, "run_times": {"this_property": ["r²SCAN relaxation in a fixed cell for the elastic constants, 5 runs (40 atoms, 45 k-points): from 58 s (4 steps) to 5.0 min (8 steps) on 4 vCPUs, summing to 13 min.", "r²SCAN relaxation in a fixed cell for the elastic constants, 4 runs (40 atoms, 45 k-points): from 69 s to 80 s (both of those: 9 steps) on 16 vCPUs (AMD EPYC), summing to 5.0 min.", "Together these used 2.2 vCPU-hours."]}}